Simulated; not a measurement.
{"formula": "CaPd2", "space_group": "Fd-3m", "property": "surface energy and work function", "of": {"face": "(1 1 0)", "terminations": ["Pd, with CaPd at 1.36 Å beneath it as cut", "CaPd, with Pd at 1.36 Å beneath it as cut"]}, "method": {"name": "r²SCAN on a slab", "program": "dft", "known_error": "In our r²SCAN tests, work functions were 0.2 eV too low on average and up to 0.7 (37 faces of 16 crystals), and five elements' mean surface energies within 21% of measurement; compounds' are untested."}, "notes": ["The surface stress is rough: in our test on one face of a metal, it went from 0.8 to 1.9 N/m with the mesh and the thickness.", "The cut breaks 33.7 Ca–Pd (3.18 Å), 14.4 Pd–Pd (2.71 Å) and 4.8 Ca–Ca (3.32 Å) bonds per nm², for the two new faces together.", "The slab's two sides differ, so its energy and stress are their means, and any pair of numbers is in the order of the terminations.", "The slab is bare and stoichiometric. A learned potential (PET-OMat) chose its cut and starting positions, from which r²SCAN relaxed it, with its middle held. A reconstruction may have been missed, and no other thickness was tried."], "caution": "The crystal's structure or ground state is in some doubt; see the notes after the results.", "values": {"mean_surface_energy_J_per_m2": 1.34, "work_function_eV": [4.05, 3.08], "mean_tensile_surface_stress_averaged_over_directions_N_per_m": 0.7, "outer_atoms_move_out_from_slab_middle_A": [{"Pd": -0.15}, {"Pd": -0.29, "Ca": -0.06}]}, "structure": {"origin_choice": 2, "cell": {"a": 7.668}, "sites": [["Ca", "8a", 0.125, 0.125, 0.125], ["Pd", "16d", 0.5, 0.5, 0.5]], "relaxed_in": "r²SCAN", "starting_structure": "a calculated one from the Materials Project", "slab": {"atoms": 30, "thickness_A": 13.6, "surface_cell": {"a": 5.42, "b": 7.67, "gamma": 90.0}}}, "ground_state": {"method": "r²SCAN", "program": "dft", "energy_above_hull_meV_per_atom": 0, "magnetic_order": "none"}, "notes_on_the_results": {"notes": ["Another cut of this face gives 1.31 J/m².", "The remaining notes are on the crystal's structure and ground state.", "Learned potentials relaxed some other structures of this formula and put them higher, and DFT didn't calculate them, so one may still be lower."]}, "run_times": {"this_property": ["The learned potential PET-OMat, first guess at the structure, which DFT may not use (6 atoms): 8 s on 4 vCPUs (AMD EPYC).", "The learned potential PET-OMat, screening and relaxations of candidate slabs, 3 runs (at most 112 atoms): from 33 s (1 face) to 2.0 min (7 faces) on 16 vCPUs (AMD EPYC), summing to 3.2 min.", "r²SCAN relaxation in a fixed cell, 7 runs (cell with vacuum, 4 steps): from 21 s (24 atoms, 49 k-points) to 75 s (30 atoms, 35 k-points) on 16 vCPUs (AMD EPYC), summing to 5.4 min.", "r²SCAN single point, 10 runs: from 22 s (24 atoms, 100 k-points, cell with vacuum) to 81 s (30 atoms, 80 k-points, cell with vacuum) on 16 vCPUs (AMD EPYC), summing to 8.3 min.", "r²SCAN single point, 3 runs (6 atoms): from 25 s (1,500 k-points) to 46 s (1,920 k-points) on 4 vCPUs (AMD EPYC), summing to 1.9 min.", "Together these used 4.7 vCPU-hours.", "These runs were for 7 cuts of its faces together."]}}